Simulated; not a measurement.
{"film": "amorphous In–Ga–Zn oxide (In:Ga:Zn = 1:4:1)", "defect": "one H in an oxygen vacancy", "series": "Single H atoms in oxygen vacancies in amorphous In–Ga–Zn oxide (In:Ga:Zn = 1:4:1), from site to site", "method": "Plane-wave PAW DFT in our DFT code, at the one k-point (¼, ¼, ¼) and at the film's own fixed lattice. r²SCAN found the structures, with the middle of a smooth cutoff at 330 eV in the searches and then at 540 eV. HSE06, DD-PBE0 and HISS are single points at those structures, at 510 eV. DD-PBE0 has 1/ε∞ = 0.294 of exact exchange, by the film's calculated ε∞, and HISS is a double range-separated hybrid. An even number of electrons was relaxed without spin, and then tested for a lower magnetic state in r²SCAN, but in the hybrids only at saddles with a narrow gap. \"HSE06, relaxed\" is no single point, but has each structure converged again in HSE06. At each charge DFT relaxed starting structures about the site, and for a full shell that stayed there a learned potential proposed more. The lowest form at the site was taken, which needn't be the lowest in the cell. Where hops were searched, it then settled, step by step, into any lower minimum that it reaches with its electrons kept, either over less than 0.2 eV or, if that minimum is no hop away, by a way no higher than its lowest hop. Values are for the settled form unless they say otherwise. Only forms with the H on metal were searched, and a hydroxyl beside trapped electrons may lie lower. Further electrons count as the defect's if a metal within 4.2 Å of the H has a good share of them, so their trap may be a new bond beside it. Some starts at −1 moved metals or an O by 1 to 3 Å to make room for one, and how fast such a form arises is unknown. The learned potential followed up only the first round of those starts, and only where that gave a new or lower form. A formation energy has the Fermi level at the conduction edge, counts O from ½O₂ and H from ½H₂ at rest, and has Kumagai and Oba's correction for a charge's images. A level (q/q′) is the Fermi level at which those charges tie. Levels are counted from the same method's conduction edge in the perfect cell, with its atoms at rest, so a negative one is in the gap and a positive one in the band. That edge is at Γ, from a 2×2×2 mesh. Electrons that spread over more than a quarter of the atoms are the band's, and give no value. Atoms' shares and charges, lengths and harmonic wavenumbers are r²SCAN's. A free energy adds the ideal gas and three modes for each atom that comes or goes, and no other change in the film's vibrations or edges. To see whether the glass itself had relaxed, each full shell's form was undone, with any missing O put back in the best of up to 25 holes. A form one hop away wasn't, and may include such a gain. It's the end of one of the lowest few hops, and others may end lower. In, Ga and Zn count as bonded to O within 2.65, 2.35 and 2.5 Å, and to H within 2.45, 2.2 and 2.25. A bond to O is broken or made if it passes that by 0.15 Å on both sides. Coordinates are in Å from the O, the vacant site, the H or the middle of two H.", "film's_making": "The film is modelled by 8 cubic, periodic and stoichiometric cells of 174 atoms, with no surface and no hydrogen of their own. A learned potential cooled each from a melt, at 10 K/ps from 1,900 to 700 K, at no pressure. r²SCAN relaxed the cells to zero pressure, though a cube keeps a shear stress of about 1 GPa, and aged them: it put a vacancy (neutral, and +2) or a proton at each O, or a hydride beside each metal atom, relaxed, undid that and relaxed again, and kept any form that was over 0.04 eV lower with no O–O or metal–metal bond. A wider search can still find lower ones. A sputtered or ALD film isn't made so, and its structure may differ.", "known_errors": "At 34 sites r²SCAN's search was repeated with twice the effort and another seed. Of their 60 forms, 49 kept their energy within 0.05 eV. Seven came out lower, by up to 0.4 eV (about 30% of r²SCAN's gap), and four higher, by up to 0.75. Forms in five compositions were relaxed again in cells eight times as large, in r²SCAN at the lower cutoff and with no new search. Some bare vacancies then gave their electrons to the band, and fell by 0.4 to 1.5 eV (30% of r²SCAN's gap or more), so the small cell can hold forms that a film wouldn't. They were all three neutral ones whose filled level lay within 0.3 eV of the conduction edge, three of 13 from there to 0.7, and seven of nine at +1 within 0.6, but none of 13 deeper forms. With electrons kept at the defect, 39 levels moved by 0.05 eV (root mean square; 4% of that gap), and 81 formation energies by 0.06, but 20 others, in which more than five atoms move over 0.5 Å, by 0.18 (15%). At the same structures, 16 r²SCAN levels differed in VASP by 0.04 eV, and 40 formation energies by 0.07 (root mean squares; 3 and 5% of the gap). From each method's conduction edge, 29 levels lay on average 0.57 eV higher in r²SCAN than in the RPA with G₀W₀'s edge, and 0.40 higher in HSE06 (19 and 14% of G₀W₀'s gap). DD-PBE0's and HISS's differed from the RPA's by 2 and 5% of it (root mean squares), though their gaps are 17% wider. Those tests were made before starts that rearrange the film were added at −1. With about twice the starts, that form's energy then stayed within 0.05 eV at 11 of 16 sites, fell at two, by up to 0.7 eV (about half of r²SCAN's gap), and rose at three, by up to 0.5. In cells eight times as large, 20 forms with two electrons trapped beside one H were relaxed again too. Five of the nine whose filled level lay over r²SCAN's conduction edge or within 0.3 eV of it gave them to the band, but none of 11 deeper ones. With their electrons kept, their levels moved by 0.05 eV (root mean square; 3% of r²SCAN's gap). ", "lab_check": "We found no measured thermodynamic level or formation energy of this defect in an amorphous film, so those and their trends with composition are unchecked. In crystalline ZnO, r²SCAN makes H on an O site a shallow donor, as is observed. Five of hydrogen's harmonic wavenumbers in crystalline ZnO and In₂O₃ were 5.3% from measured ones in r²SCAN (root mean square, with the stretches' anharmonicity taken out), which just misses our bar of 5%. This defect's two were 8% low and 5% high. HSE06's gap of amorphous InGaZnO₄ is 21% under measured ones, and DD-PBE0's and HISS's are 8 to 9% over.", "cell": {"atoms": "In12 Ga48 Zn12 O102", "side_Å": 13.08, "film's_density_g/cm³": 5.53}, "site": "cell 6, site 131 (Ga3), an O that was chosen at random, apart from its cell's others, but its defect then led to a lower form of the cell, in which it needn't be a typical one", "that_O_in_the_perfect_film": {"its_metals_(and_how_many_O_each_has)": "Ga at 1.86 Å (4 O), Ga at 1.90 Å (4 O), Ga at 2.01 Å (5 O)", "Bader_charge_e": -1.33, "electron's_potential_energy_over_the_mean_at_O_eV": -0.1, "atoms_within_3.5_Å_xyz": "O 0.00 0.00 0.00; Ga -1.73 0.24 -0.63; Ga 1.72 0.11 -0.79; Ga 0.36 -0.85 1.79; O 1.25 -2.08 0.65; O 2.33 1.24 0.60; O 0.20 1.09 2.53; O -1.46 1.29 -2.09; Ga 1.09 2.32 1.42; Zn 0.08 2.42 -1.72; O -2.73 1.03 0.72; O 1.55 1.23 -2.26; O -1.29 -1.38 2.37; O -0.09 3.05 0.16; O -2.73 -1.25 -1.00; In -1.77 1.76 2.39"}, "cell's_gap_eV": {"r²SCAN": 1.57, "HSE06": 2.72, "DD-PBE0": 3.86, "HISS": 3.65, "HSE06, relaxed": 2.82}, "calculated_static_permittivity_in_the_correction": 11.9, "charges": [{"charge": "+1", "starting_structures": "25", "hydrogen_is": "H on metal", "hydrogen": [{"nearest_O_Å": 2.464, "its_metals": "Ga at 1.55 Å (3 O)", "Bader_charge_e": -0.39}], "from_the_chosen_site_Å": 2.5, "film's_change": {"furthest_move": "O by 1.27 Å", "move_over_0.5_Å": "5 O, 1 Zn and 1 Ga", "bonds_broken": "1 In–O, 1 Ga–O and 2 Zn–O", "bonds_made": "2 Ga–O and 2 Zn–O"}, "atoms_within_3.5_Å_xyz": "H 0.00 0.00 0.00; Ga 0.82 -1.31 0.00; O -0.99 1.21 1.91; Zn -1.89 -0.73 -1.44; O 1.79 1.46 0.95; O -0.40 -2.25 -1.14; Ga -1.55 2.09 0.26; O -0.60 0.35 -2.63; O -2.61 0.99 -0.72; O 2.62 -1.21 -0.27; O 0.76 -2.29 1.61; Ga 0.73 1.78 2.40; O -0.50 2.97 -0.96; Ga -2.23 -0.13 2.53", "H's_wavenumbers_cm⁻¹": [1984, 774, 557], "formation_energy_eV": {"r²SCAN": 3.08, "HSE06": 3.11, "DD-PBE0": 3.58, "HISS": 3.6, "HSE06, relaxed": 3.14}, "of_which_the_images'_correction_in_r²SCAN_eV": 0.05, "a_lower_form_one_hop_away": {"hop": "the O about the H rearrange", "barrier_in_r²SCAN_eV": 0.49, "formation_energy_eV": {"r²SCAN": 2.96, "HSE06": 2.94, "DD-PBE0": 3.38, "HISS": 3.25, "HSE06, relaxed": 2.98}}, "to_add_for_a_free_energy_eV": {"note": "Those two gases can't be in equilibrium together. In H₂, water sets a far lower potential for O, which wasn't calculated."}}, {"charge": "0", "starting_structures": "11, of which 4 gave electrons to the conduction band", "hydrogen_is": "H on metal", "hydrogen": [{"nearest_O_Å": 2.39, "its_metals": "Ga at 1.57 Å (3 O)", "Bader_charge_e": -0.46}], "trapped_electrons": {"of_the_highest_filled_level": "Ga with 3 O has 45% (and gains 0.54 e)"}, "from_the_chosen_site_Å": 0.38, "film's_change": {"furthest_move": "O by 2.17 Å", "move_over_0.5_Å": "3 O, 1 Ga and 1 In", "bonds_broken": "2 In–O and 4 Ga–O", "bonds_made": "2 In–O and 4 Ga–O"}, "trapped_electrons'_Kohn–Sham_level_eV": {"r²SCAN": -0.62, "HSE06": -1.17, "DD-PBE0": -2.18, "HISS": -1.75, "HSE06, relaxed": -1.2}, "formation_energy_eV": {"r²SCAN": 4.02, "HSE06": 3.89, "DD-PBE0": 3.92, "HISS": 4.11, "HSE06, relaxed": 3.9}}, {"charge": "−1", "starting_structures": "70, of which 28 gave electrons to the conduction band, 2 trapped their charge elsewhere in the film and 8 went to another place or bonding", "hydrogen_is": "H on metal", "hydrogen": [{"nearest_O_Å": 2.397, "its_metals": "Ga at 1.57 Å (3 O)", "Bader_charge_e": -0.47}], "trapped_electrons": {"of_the_highest_filled_level": "Ga with 3 O has 42% (and gains 0.98 e)"}, "from_the_chosen_site_Å": 0.4, "film's_change": {"furthest_move": "O by 2.27 Å", "move_over_0.5_Å": "2 O, 1 Ga and 1 In", "bonds_broken": "1 In–O and 4 Ga–O", "bonds_made": "2 In–O and 4 Ga–O"}, "atoms_within_3.5_Å_xyz": "H 0.00 0.00 0.00; Ga -1.42 0.37 -0.56; Ga 0.89 -0.43 2.07; Ga 2.00 -0.41 -1.05; O 2.16 -0.69 0.77; O 1.12 -1.98 -1.51; O -1.18 1.48 -2.00; O -0.79 -1.13 2.39; O -2.36 1.24 0.78; O -2.46 -1.12 -0.88; O 0.71 1.42 2.40; O 1.77 1.13 -2.08; Zn 0.43 2.52 -1.56; O 0.01 3.24 0.24; In -1.22 2.17 2.24; Ga 1.70 2.72 1.19", "H's_wavenumbers_cm⁻¹": [1922, 727, 608], "trapped_electrons'_Kohn–Sham_level_eV": {"r²SCAN": -0.07, "HSE06": -0.49, "DD-PBE0": -1.4, "HISS": -0.81, "HSE06, relaxed": -0.64}, "formation_energy_eV": {"r²SCAN": 4.3, "HSE06": 3.99, "DD-PBE0": 3.61, "HISS": 4.07, "HSE06, relaxed": 3.95}, "of_which_the_images'_correction_in_r²SCAN_eV": 0.1, "to_add_for_a_free_energy_eV": {"note": "Those two gases can't be in equilibrium together. In H₂, water sets a far lower potential for O, which wasn't calculated."}}], "level_(+1/−1)_from_the_conduction_edge_eV": {"r²SCAN": 0.61, "HSE06": 0.44, "DD-PBE0": 0.01, "HISS": 0.23, "HSE06, relaxed": 0.4}, "that_level_with_the_lower_forms_one_hop_away_eV": {"r²SCAN": 0.67, "HSE06": 0.53, "DD-PBE0": 0.11, "HISS": 0.41, "HSE06, relaxed": 0.48}, "stable_charge_at_the_conduction_edge,_before_any_hop": {"r²SCAN": "+1", "HSE06": "+1", "DD-PBE0": "+1", "HISS": "+1", "HSE06, relaxed": "+1"}, "those_methods_agree_on_it": true, "notes": ["Adding this defect and undoing it lowered the cell by 0.16 eV in r²SCAN, so the search began again from the lower cell, in which the chosen O may have moved, and all values are counted from that.", "At charge −1, in r²SCAN, the highest filled level lies over the conduction edge or within 0.3 eV of it, so in a larger cell the band may take its electrons.", "At charge −1, the film doesn't go back once the defect is undone, but in r²SCAN stays 0.56 eV over where it began."], "note_on_the_runs": "A run of rough relaxations has up to four, with the time of all and the steps of the longest.", "run_times": ["rough r²SCAN relaxations of a search, in our DFT code, 96 runs (174 atoms): 64 to 3,253 s each on 4 vCPUs (AMD EPYC, Intel Xeon).", "relaxations with a learned potential, and not DFT, 4 runs (174 atoms): 5 to 7 s each on one shared H100.", "r²SCAN relaxation and single point, in our DFT code, 8 runs (174 atoms): 157 to 720 s each on 8 vCPUs (AMD EPYC, Intel Xeon).", "single points in HSE06, DD-PBE0, HISS, with the search for lower states, in our DFT code, 2 runs (174 atoms): 1,248 to 2,084 s each on 16 vCPUs (AMD EPYC, Intel Xeon 6975P-C).", "HSE06 relaxation and single point, in our DFT code, 2 runs (174 atoms): 631 to 1,162 s each on 16 vCPUs (Intel Xeon 6975P-C, Intel Xeon Platinum 8488C).", "r²SCAN force constants by finite differences, in our DFT code, 3 runs (174 atoms): 164 to 418 s each on 8 vCPUs (AMD EPYC, Intel Xeon).", "HSE06 relaxation and single point, in our DFT code, 2 runs (174 atoms): 31 to 39 s each on one H100.", "single points in HSE06, DD-PBE0, HISS, with the search for lower states, in our DFT code, 2 runs (174 atoms): 41 to 46 s each on one H100.", "the molecule O₂ in each method, in our DFT code (2 atoms): 68 s on one H200.", "the molecule H₂ in each method, in our DFT code (2 atoms): 68 s on one H200.", "single points in r²SCAN, HSE06, DD-PBE0, HISS, with the search for lower states, in our DFT code (174 atoms): 134 s on one H100.", "single points in HSE06, with the search for lower states, in our DFT code (174 atoms): 44 s on one H100."]}